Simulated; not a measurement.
{"formula": "Mg4GeSi", "space_group": "R-3m", "property": "phonon spectrum", "method": {"name": "harmonic phonons by finite displacements in r²SCAN", "program": "The DFT code for the forces and phonopy 4.13 for the interpolation, with our own scripts for the force constants and sums", "known_error": "In our tests of r²SCAN on insulators without moments, the highest optical frequency at Γ, without any longitudinal shift, was typically 1.3% from the measured one (91 crystals) and the entropy at 298 K 1.2% (62), with nine in ten within about 6 and 4%, but one soft polar mode was 30% too low."}, "notes": ["The force constants are from frozen waves at 8 distinct wavevectors, on a superlattice that is at least 17 Å across.", "The LO–TO splitting is from Born charges and ε∞ found by perturbation theory with r²SCAN.", "The optical frequencies at Γ are without the shift of the longitudinal modes.", "The sums over the modes are given whether or not the crystal survives to each temperature, and leave out anharmonicity and thermal expansion.", "An instability between the calculated wavevectors could be missed, as could a weak one to a uniform strain.", "The Debye temperature is that of a Debye spectrum with the same mean frequency, and can lie far from the usual one, which rests on the sound waves.", "The dispersion's lines are in the reciprocal axes of the conventional cell, and run from Γ up to the wave that doubles the primitive cell. A point with * is interpolated, which is least sure for the lowest branches, and can make a real mode imaginary. At ζ = 0 the longitudinal modes have their shift for that direction.", "Wavevectors q are in the reciprocal axes of the conventional cell."], "caution": "The crystal's structure or ground state is in some doubt; see the notes after the results.", "structure": {"cell": {"a": 4.492, "c": 21.999}, "sites": [["Mg", "6c", 0, 0, 0.1253], ["Mg", "6c", 0, 0, 0.3752], ["Ge", "3a", 0, 0, 0], ["Si", "3b", 0, 0, 0.5]], "relaxed_in": "r²SCAN", "starting_structure": "a calculated one from the Materials Project"}, "values": {"has_imaginary_modes": false, "highest_frequency_cm-1": 349, "optical_frequencies_at_gamma_cm-1": [110, 110, 191, 224, 227, 227, 232, 232, 263, 263, 263, 285, 285, 289, 291], "highest_longitudinal_frequency_at_gamma_cm-1": 335, "frequencies_at_zone_boundary_cm-1": {"q = (0, 0, 3/2)": [73, 73, 93, 93, 130, 169, 222, 224, 224, 237, 243, 243, 249, 249, 286, 286, 296, 349], "q = (0, 1/2, 1)": [102, 104, 145, 156, 161, 161, 163, 195, 216, 227, 227, 248, 254, 288, 291, 296, 300, 344], "q = (1/2, 0, 1/2)": [112, 128, 144, 153, 161, 179, 181, 188, 200, 207, 221, 257, 260, 261, 295, 302, 304, 326]}, "dispersion_cm-1": {"(ζ, 0, 0)": {"ζ = 0": [0, 0, 0, 110, 110, 191, 225, 227, 227, 232, 247, 263, 263, 263, 285, 289, 291, 328], "ζ = 3/8*": [95, 111, 143, 152, 160, 173, 180, 192, 210, 221, 230, 243, 258, 261, 292, 294, 316, 326], "ζ = 3/4": [90, 92, 118, 132, 161, 179, 202, 208, 216, 216, 232, 237, 252, 257, 273, 291, 322, 336], "ζ = 9/8*": [73, 74, 103, 108, 129, 182, 205, 214, 222, 233, 242, 249, 251, 261, 273, 288, 314, 337], "ζ = 3/2": [102, 104, 145, 156, 161, 161, 163, 195, 216, 227, 227, 248, 254, 288, 291, 296, 300, 344]}, "(ζ, ζ, 0)": {"ζ = 0": [0, 0, 0, 110, 110, 191, 225, 227, 227, 232, 247, 263, 263, 263, 285, 289, 291, 328], "ζ = 1/6*": [91, 93, 130, 151, 156, 175, 185, 191, 225, 231, 233, 234, 254, 265, 290, 293, 300, 331], "ζ = 1/4": [119, 119, 150, 152, 165, 170, 177, 201, 205, 209, 237, 238, 258, 263, 292, 295, 302, 324], "ζ = 1/3*": [125, 133, 137, 157, 172, 173, 180, 185, 192, 208, 243, 244, 251, 272, 296, 298, 300, 318], "ζ = 1/2": [102, 104, 145, 156, 161, 161, 163, 195, 216, 227, 227, 248, 254, 288, 291, 296, 300, 344]}, "(0, 0, ζ)": {"ζ = 0": [0, 0, 0, 110, 110, 195, 227, 227, 232, 232, 233, 263, 263, 263, 285, 285, 291, 335], "ζ = 3/8*": [26, 26, 41, 107, 107, 196, 225, 225, 227, 235, 235, 261, 261, 263, 286, 286, 291, 338], "ζ = 3/4*": [49, 49, 79, 102, 102, 195, 214, 224, 224, 239, 239, 255, 255, 258, 286, 286, 292, 343], "ζ = 9/8*": [66, 66, 97, 97, 112, 182, 214, 224, 224, 242, 242, 247, 251, 251, 286, 286, 295, 348], "ζ = 3/2": [73, 73, 93, 93, 130, 169, 222, 224, 224, 237, 243, 243, 249, 249, 286, 286, 296, 349]}}, "density_of_states": {"bin_width_cm-1": 20, "percent_of_modes": [0, 0, 0, 1, 3, 7, 6, 7, 9, 10, 9, 10, 10, 7, 9, 6, 5, 0]}, "mean_frequency_cm-1": 213, "mean_frequency_by_element_cm-1": {"Mg": 219, "Ge": 152, "Si": 254}, "debye_temperature_of_the_mean_frequency_K": 409, "widest_gap_cm-1": 0, "zero_point_energy_meV_per_atom": 39.7, "vibrational_free_energy_meV_per_atom": {"50 K": 40, "100 K": 38, "200 K": 24, "298 K": 1, "600 K": -112, "1000 K": -320}, "vibrational_entropy_J_per_K_mol_atoms": {"50 K": 1.3, "100 K": 6.7, "200 K": 18.3, "298 K": 26.9, "600 K": 43.5, "1000 K": 56.1}, "isochoric_heat_capacity_J_per_K_mol_atoms": {"50 K": 3.7, "100 K": 12.4, "200 K": 20.3, "298 K": 22.7, "600 K": 24.4, "1000 K": 24.7}, "isochoric_specific_heat_at_298_K_J_per_g_K": 0.688, "mean_on_site_force_constant_N_per_m": {"Mg": 74, "Ge": 112, "Si": 114}, "rms_displacement_along_one_axis_at_298_K_Å": {"Mg": 0.098, "Ge": 0.082, "Si": 0.083}, "rms_displacement_along_one_axis_at_0_K_Å": {"Mg": 0.059, "Ge": 0.042, "Si": 0.052}, "rms_displacement_by_axis_at_298_K_Å": {"Mg": {"c": 0.098, "perpendicular to c": 0.098}, "Ge": {"c": 0.082, "perpendicular to c": 0.082}, "Si": {"c": 0.083, "perpendicular to c": 0.083}}}, "ground_state": {"method": "r²SCAN", "program": "dft", "energy_above_hull_meV_per_atom": 0, "magnetic_order": "none"}, "notes_on_the_results": {"notes": ["The zone's boundary is listed only where a wave doubles the cell. The softest mode there has 67% of its kinetic energy on Ge and 33% on Mg, and moves the atoms mostly perpendicular to c. Ge moves furthest.", "The spectrum has no gap wider than 6 cm⁻¹.", "The remaining notes are on the crystal's structure and ground state.", "In r²SCAN, a gap as narrow as this crystal's is often half the real one, or less."]}, "run_times": {"this_property": ["r²SCAN single point (6 atoms, 512 k-points): 11 s on 4 vCPUs (AMD EPYC).", "r²SCAN single point, 48 runs: from 10 s (6 atoms, 512 k-points) to 52 s (24 atoms, 128 k-points) on 16 vCPUs, summing to 22 min.", "r²SCAN DFPT permittivity and Born charges with their ground state (6 atoms, 196 k-points, 784-point k-mesh for the density and further k-points of its own for the field's response): 25 s on 16 vCPUs (AMD EPYC).", "phonopy, phonon spectrum and thermal properties from given force constants (6 atoms): 2 s on 4 vCPUs (AMD EPYC).", "phonopy, phonon density of states from given force constants (6 atoms): 1 s on 4 vCPUs (AMD EPYC).", "phonopy, phonon dispersion from given force constants (6 atoms): 1 s on 4 vCPUs (AMD EPYC).", "Together these used 6.0 vCPU-hours."]}}